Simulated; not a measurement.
{"formula": "Cs3BAs2", "space_group": "C2/c", "property": "dielectric response", "method": {"name": "r²SCAN perturbation theory for the field, and r²SCAN+rVV10 finite displacements for the vibrations, at 0 K", "program": "dft", "known_error": "In our tests against measurements, in r²SCAN, electronic permittivities of main-group and closed-shell compounds were typically 4% too high (65 crystals), and static ones under 20 were 4% off (85, mostly measured at room temperature)."}, "notes": ["The indices and the reflectance, at normal incidence, hold well below the gap and above the vibrations, and the polarisability is by Clausius and Mossotti's relation. A single permittivity is a mean over directions, and the single index and the reflectance follow from the mean electronic permittivity. The principal indices are listed lowest first, and the birefringence is their spread.", "Tensors have x along a and y in the plane of a and b, and a Born tensor is that of the atom at its site's listed position, with a row for each direction of the field. An element's sites are numbered in the structure's order.", "The listed frequencies are harmonic, at Γ and transverse, with each degenerate set given once. Stability away from Γ wasn't calculated.", "The remaining notes are on the crystal's structure and ground state.", "The gap in r²SCAN+rVV10 is typically 20 to 30% too narrow, by our tests."], "values": {"static_permittivity": 8.3, "electronic_permittivity": 4.47, "ionic_permittivity": 3.83, "refractive_index": 2.11, "principal_refractive_indices": [1.97, 1.977, 2.368], "birefringence": 0.399, "reflectance_below_the_gap": 0.128, "electronic_polarisability_Å3_per_formula_unit": 29.4, "static_permittivity_tensor": [[9.83, 0, -1.2], [0, 7.39, 0], [-1.2, 0, 7.68]], "electronic_permittivity_tensor": [[5.12, 0, -0.77], [0, 3.88, 0], [-0.77, 0, 4.39]], "born_charges_e": [{"site": "Cs1", "mean": 1.27, "tensor": [[1.32, 0, -0.1], [0, 1.15, 0], [-0.07, 0, 1.33]]}, {"site": "Cs2", "mean": 1.11, "tensor": [[1.03, 0.11, 0.13], [0.09, 1.21, 0.09], [0.12, 0.09, 1.1]]}, {"site": "B", "mean": 0.55, "tensor": [[2.29, 0, -2.0], [0, -0.97, 0], [-2.03, 0, 0.34]]}, {"site": "As", "mean": -2.02, "tensor": [[-2.84, -0.07, 0.92], [-0.03, -1.3, -0.02], [0.94, 0.01, -1.93]]}], "infrared_active_frequencies_cm-1": [37, 39, 47, 54, 57, 69, 71, 74, 83, 88, 91, 295, 329, 341, 998], "permittivity_that_each_adds": [0.08, 0.16, 0.0, 0.14, 0.72, 0.12, 0.27, 0.38, 0.89, 0.37, 0.52, 0.0, 0.05, 0.04, 0.1], "other_optical_frequencies_cm-1": [36, 37, 40, 43, 50, 53, 54, 59, 64, 69, 74, 85, 87, 93, 295, 328, 339, 1000], "highest_polar_longitudinal_frequency_cm-1": 1025}, "structure": {"cell": {"a": 9.971, "b": 9.782, "c": 10.051, "beta": 110.31}, "sites": [["Cs", "4e", 0, 0.1546, 0.25], ["Cs", "8f", 0.2035, 0.4476, 0.9826], ["B", "4e", 0, 0.787, 0.25], ["As", "8f", 0.122, 0.2152, 0.645]], "relaxed_in": "r²SCAN+rVV10", "starting_structure": "a calculated one from the Materials Project"}, "ground_state": {"method": "r²SCAN+rVV10", "program": "dft", "energy_above_hull_meV_per_atom": 0, "magnetic_order": "none"}, "notes_on_the_results": {"notes": ["Of the 3.83 that the ions add to the mean permittivity, 0.89 comes from the vibration at 83 cm⁻¹ (kinetic energy 67% As and 31% Cs), 0.72 from that at 57 cm⁻¹ (62% As and 37% Cs) and 0.52 from that at 91 cm⁻¹ (50% Cs and 50% As). The lowest vibration that adds 0.1 or more is at 39 cm⁻¹ (94% Cs), and adds 0.16. The polar vibrations' mean frequency, weighted by what each adds and taken over inverse squares, is 70 cm⁻¹. That leaves out those under 39 cm⁻¹, which together add only 0.08.", "The lowest optical vibration's kinetic energy is 85% Cs and 15% As, and the highest one's 93% B.", "The structure's symmetry forbids piezoelectricity."]}, "run_times": {"this_property": ["r²SCAN+rVV10 finite-difference Γ-point phonons with their ground state (12 atoms, 36 k-points): 84 s on 16 vCPUs (AMD EPYC).", "r²SCAN DFPT permittivity and Born charges with their ground state (12 atoms, 36 k-points, further k-points of its own for the field's response): 29 s on 16 vCPUs (AMD EPYC).", "Together these used 30 vCPU-minutes."]}}